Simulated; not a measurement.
{"title": "A matched pair for the selective deposition of Ru: Ru(PhEt)(Et-chd), with butanal as the inhibitor, on Ru(0001) and on SiO₂", "precursor": "Ru(PhEt)(Et-chd) [(1-ethyl-1,4-cyclohexadiene)(ethylbenzene)ruthenium]", "inhibitor": "butanal", "co-reactant": "H₂ [hydrogen]", "series": ["Selective deposition: each precursor, after butanal, on two surfaces. The first is bare Ru(0001), and the second is amorphous SiO₂ with 4.1 OH per nm²", "Selective deposition: Ru(PhEt)(Et-chd) [(1-ethyl-1,4-cyclohexadiene)(ethylbenzene)ruthenium], after each inhibitor, on two surfaces. The first is bare Ru(0001), and the second is amorphous SiO₂ with 4.1 OH per nm²"], "method": "Plane-wave PAW DFT, on periodic slabs. Learned potentials quenched any glass and proposed the poses and paths, and r²SCAN+rVV10 refined the lowest, so it gives the structures, bond lengths and charges. The other functionals' energies are single points on those structures, with hybrids only where the slab has a gap. A lower pose or path may exist, and only a few sorts of first reaction were searched. On a layer those were up to three sorts at what is left of the surface, and one attack on the inhibitor.", "known_errors": "Such calculations failed our test of whether they predict a measured selectivity. A kinetic rule, which we fixed beforehand, turned their energies into a call of growth on one surface, on the other, or with no selectivity. It was right for 22 of 50 published cases (44%), where always saying “no selectivity” is right for 25. Of the 25 selective cases it got 6 and had 3 backwards, and it called 9 of the other 25 selective. Where all the functionals agreed it was right for 19 of 38. On 24 further cases it got 11, as does that same guess. This tests the slabs, the energies and that rule together, and says nothing of any one energy's accuracy. The simpler comparisons of rates that are given here weren't tested themselves, and neither they nor the methods' agreement should be read as a forecast of whether or where a film grows. Each surface is one small, ideal patch, which is taken to stay as it is. A rate is that of the most reactive site that was found, however scarce, so a face with few such sites can seem as reactive as one with many. Steps, grain boundaries, dirt, later reactions, the precursor's decomposition in the gas and the growth of nuclei are left out, so a ratio of first steps' rates isn't a film's selectivity. This method's transition states missed our check against measurements: r²SCAN+rVV10 put 18 of 19, mostly of small molecules on silicon and metals, lower against the gas than experiments do, and was off by 0.38 eV on average (76% of their mean size, or 3.7 decades in a rate at 250 °C), and rev-vdW-DF2 by 0.30 eV (59%). A second check judged r²SCAN+rVV10's mean errors by pass marks that we fixed beforehand. Its measurements are mostly of small molecules, and its desorptions mostly of weakly bound ones, near 200 K. The 55 free-energy barriers to desorption from metals were 22% off, mostly too high, which passes, but is no better than guessing one value for all (rev-vdW-DF2 was 30% off, mostly too low, and misses). Without Au and Ag r²SCAN+rVV10's error is 32%, which would miss. The 31 on bare oxides and graphite were 18% off, which passes (rev-vdW-DF2 was 29% off, and misses). The 20 prefactors of desorption were 1.5 decades off, mostly too high, which only just passes, but is no better than guessing one value for all. The 16 free-energy barriers to a first reaction on metals were 26% off, mostly too low, which misses (rev-vdW-DF2 was 26% off, mostly too low, and misses). The 14 free-energy barriers to a layer's decomposition on metals were 51% off, mostly too high, which misses, and is no better than guessing one value for all (rev-vdW-DF2 was 50% off, and misses). The worst was four times too high, in a perfect layer that left its fragments no free site, and 3 more layers gave no value. The 10 chances that a precursor reacts at a collision were 4.2 decades off, too high in 8, which misses, and is no better than guessing one value for all (rev-vdW-DF2 was 4.0 decades off, too high in 8, and misses). About half of those references are our estimates from the dose that saturates a face, whereas the calculation is for its best site. The 12 chances that H₂ or CH₄ reacts at a collision with a metal were 1.6 decades off, too high in 12, which passes (rev-vdW-DF2 was 1.0 decades off, too high in 10, and passes). The 43 full layers' densities were 27% off, which misses. On metals the outcome was right for 42 of 43 molecules that react on heating, and 18 of 27 that leave whole, which misses. Another 5 of its slowest cases hadn't ended. No rate was checked for a precursor of Mo, Ru or Hf, on a native oxide, or for any precursor on a layer. The SiO₂ slab isn't in its lowest form. The values here count from the slab as it was prepared, unless they say otherwise.", "definitions": "Energies are electronic ones, in eV, with no zero-point term. A binding energy, a top and a reaction energy count from the surface and the molecule apart, and are negative where they lie lower. A reaction's top is its highest saddle, or what stands in for one, and its products may lie higher still. Its barrier is that top above the whole molecule's bound state, as it's given. No barrier was searched between that state and the gas or a path's start, so the desorption barrier is taken as the binding's size. A reaction's values are those of the site where its path was followed, and its product may lie lower at another. A table of the fastest reaction's rates takes each method's own fastest at each temperature. But on a layer each reaction's way in from the gas was followed too, and gives the top where it's the harder step. A layer's loss counts from the intact layer, with any co-reactant apart. It's that of one of the better-held molecules, so a weaker one may go sooner, and the last ones later. A method that has no value for it is given r²SCAN+rVV10's in the fates. Those and the uptakes are a freshly dosed layer's, before any co-reactant. A star marks what is bound to the surface, and ·H a molecule or ligand that has taken up a hydrogen.", "rates": {"about": "Rates are by transition-state theory, from each named method's energies on r²SCAN+rVV10's structures, with a value for each temperature. The spread is the range of the methods' logarithms. rev-vdW-DF2 and optB88-vdW are close kin, so their agreement shows little. Gases are ideal, with their translation, rigid rotation, symmetry number and spin. Calculated vibrations are r²SCAN+rVV10's harmonic ones, of the whole molecule and of the surface's light atoms that it engages. A small imaginary one counts as real, and any under 50 cm⁻¹ is raised to that. Vibrations from the clean face are r²SCAN+rVV10's harmonic ones for the same sort of state without the inhibitor, so they leave out any entropy that crowding takes. Estimated vibrations come from a rule of ours, which turns a gas's rigid motions into soft vibrations and is fitted to calculated ones, so their prefactors are only typical ones. On 919 calculated states, most of them outside that fit, it misses the free energy's thermal part by 12% on average (about 13-fold in a rate at 280 °C), and by far more with bulky ligands, so it's shifted to match a like calculated state where there is one. For a bulky precursor that is bonded or reacting on an insulator's layer, that shift instead comes from fits of ours to how tightly its structure is held, made on about 4,000 calculated states. With each face left out in turn, they miss those states' thermal part by 5% on average (about threefold in a rate at 250 °C). They're less sure in the most crowded states, and at a top that is no saddle. On a conductor's layer the same fits are used, and are less sure, since they were made on insulators. They're corrected there by half of their mean miss on the clean face, for that precursor or else for others. Every site is taken to cover 0.2 nm², to match the calculated one, to ignore its neighbours and to trap each molecule that strikes it while it's empty. Desorption follows from that by detailed balance. “At once” marks a constant over kT/h, about 10¹³ s⁻¹, where this theory fails and no spread is given. A reaction's rate is how fast an unreacted site is converted for good, if that were its only reaction. A product can fall back until its by-product leaves, or until a further step uses it up, which is assumed to take a second. Only the time that a site spends unreacted is counted, so a rate can exceed that step's. A layer's group that leaves as a molecule counts as lost only once it's in the gas. An H atom that splits off an arriving molecule on a metal is assumed not to return. The rate includes the wait for a molecule, so it can't exceed the collisions, and methods that all reach that limit may still differ on the barrier. Tunnelling, other conformers and a weakly bound molecule's free gliding are left out, so the spread isn't the whole error. These are single steps on an ideal face, and not rates of growth.", "celsius": [150, 250, 350], "pressures_Pa": {"precursor": 10, "inhibitor": 100, "co-reactant": 100}}, "surfaces": {"Ru(0001)": {"is": "bare Ru(0001)", "work_function_eV": {"r²SCAN+rVV10": 5.15}}, "SiO₂": {"is": "amorphous SiO₂ with 4.1 OH per nm²", "note": "This is one patch of 1.5 nm² of one glass, whose sites differ from each other and from other patches'. It has strained small rings, and hollows about 5 Å deep.", "its_form_here": "These are the values of another form of the surface, 0.02 eV below the prepared one in r²SCAN+rVV10, to which it relaxed once a molecule was taken off.", "slab's_band_edges_from_the_vacuum_eV": {"r²SCAN+rVV10": {"highest_filled": -7.92, "lowest_empty": -1.73}, "HSE06-D3(BJ)": {"highest_filled": -8.86, "lowest_empty": -1.54}}}}, "precursor_on_the_clean_surfaces": {"Ru(0001)": {"cell": "1.01 nm², 64 atoms before the gas, 3×3 k-points and 510 eV", "doubts": ["Some of these results are doubtful; see the notes after them."], "whole_molecule": {"shortest_distances_Å": {"its Ru to the face's Ru": 2.38, "its C to the face's Ru": 2.14}, "its_most_stretched_bond": "Ru–C, by 91%", "bader_charge_of_the_bound_molecule_e": -0.54, "binding_energy_eV": {"r²SCAN+rVV10": -3.4, "rev-vdW-DF2": -2.82, "optB88-vdW": -2.79, "spread": "0.61 eV (18%)"}, "vibrations": "calculated", "desorption": {"log10_prefactor_per_second_at_250_C": 18.6, "log10_rate_constant_per_second": {"r²SCAN+rVV10": [-23.3, -15.2, -9.8], "rev-vdW-DF2": [-16.3, -9.6, -5.1], "optB88-vdW": [-16.0, -9.3, -4.9], "spread": [7.3, 5.9, 4.9]}}}, "fastest_reaction_by_r²SCAN+rVV10_at_250_C": {"equation": "Ru(PhEt)(Et-chd) → Ru(PhEt)* + Et-chd*", "doubts": ["Some of these results are doubtful; see the notes after them."], "sort": "scission of its Ru–Et-chd bond", "lengths_at_its_top_Å": {"Ru–C, parting": 2.86}, "bader_charge_of_the_gas's_atoms_at_its_end_e": -0.43, "reaction_energy_eV": {"r²SCAN+rVV10": -4.92, "rev-vdW-DF2": -4.2, "optB88-vdW": -4.24, "spread": "0.72 eV (15%)"}, "vibrations": "calculated", "log10_prefactor_per_second_at_250_C": 14.5, "notes_on_the_results": {"doubts": ["Its saddle is that of one stage of the reaction, and wasn't joined to the reactants and the product, so a higher one may lie on the way.", "On its path the molecule comes near its periodic image, so the values include that contact."]}}, "notes_on_the_results": {"doubts": ["The bound molecule comes within 2.3 Å of its periodic image, so its energy includes that contact.", "The bound molecule has a bond far longer than in the gas (Ru–C, by 91%), so it's only loosely called whole. Its binding, and the barriers that count from it, are those of a molecule that has already opened or partly come apart."]}}}, "inhibitor_on_the_clean_surfaces": {"Ru(0001)": {"cell": "1.01 nm², 64 atoms before the gas, 3×3 k-points and 540 eV", "whole_molecule": {"shortest_distances_Å": {"its C to the face's Ru": 2.16, "its O to the face's Ru": 2.12, "its H to the face's Ru": 1.82}, "its_most_stretched_bond": "C–O, by 12%", "bader_charge_of_the_bound_molecule_e": -0.56, "binding_energy_eV": {"r²SCAN+rVV10": -1.67, "rev-vdW-DF2": -1.35, "optB88-vdW": -1.28, "spread": "0.39 eV (23%)"}, "vibrations": "calculated", "desorption": {"log10_prefactor_per_second_at_250_C": 18.3, "log10_rate_constant_per_second": {"r²SCAN+rVV10": [-1.5, 2.3, 4.8], "rev-vdW-DF2": [2.2, 5.3, 7.4], "optB88-vdW": [3.1, 6.0, 8.0], "spread": [4.6, 3.7, 3.2]}}}, "fastest_reaction_by_r²SCAN+rVV10_at_250_C": {"equation": "butanal → C₄H₇O* + H*, by C–H scission", "doubts": ["Some of these results are doubtful; see the notes after them."], "sort": "scission of one of its C–H bonds", "lengths_at_its_top_Å": {"C–H, parting": 1.49}, "bader_charge_of_the_gas's_atoms_at_its_end_e": -0.89, "vibrations": "calculated", "log10_prefactor_per_second_at_250_C": 13.0, "notes_on_the_results": {"doubts": ["Its reaction energy is that of a lower form of the product, to which no way was calculated."]}}}, "SiO₂": {"cell": "1.45 nm², 101 atoms before the gas, 1×1 k-points and 540 eV", "whole_molecule": {"shortest_distances_Å": {"its O to the face's H": 1.8}, "bader_charge_of_the_bound_molecule_e": 0.05, "binding_energy_eV": {"r²SCAN+rVV10": -1.19, "rev-vdW-DF2": -1.14, "optB88-vdW": -1.36, "HSE06-D3(BJ)": -1.23, "ωB97M-V": -1.19, "spread": "0.22 eV (18%)"}, "vibrations": "calculated", "desorption": {"log10_prefactor_per_second_at_250_C": 18.0, "log10_rate_constant_per_second": {"r²SCAN+rVV10": [5.1, 7.6, 9.2], "rev-vdW-DF2": [5.7, 8.1, 9.6], "optB88-vdW": [3.0, 5.9, 7.8], "HSE06-D3(BJ)": [4.6, 7.2, 8.9], "ωB97M-V": [5.1, 7.6, 9.2], "spread": [2.7, 2.2, 1.8]}}}, "fastest_reaction_by_r²SCAN+rVV10_at_250_C": {"equation": "O–H* + butanal → O–(butanal·H)*", "doubts": ["Some of these results are doubtful; see the notes after them."], "sort": "addition of the face's O–H across its C=O bond", "lengths_at_its_top_Å": {"O–H, parting": 1.63, "H–O, forming": 1.02, "C–O, forming": 2.07}, "bader_charge_of_the_gas's_atoms_at_its_end_e": -0.03, "vibrations": "calculated", "log10_prefactor_per_second_at_250_C": 12.4, "notes_on_the_results": {"doubts": ["By r²SCAN+rVV10 at 250 °C its product mostly falls back, so its rate rests on the assumed further step, and would be higher if that is quicker."]}}, "other_reactions": [{"equation": "butanal → C₄H₈O*, with new covalent bonds"}]}}, "inhibitor_layers": {"Ru(0001)": {"form": "a layer of C₄H₇O from butanal, held by C–Ru and O–Ru bonds (butanal → C₄H₇O* + ½ H₂)", "molecules_in_the_cell": 6, "molecules_per_nm2": 3.8, "height_Å": 4.8, "bonds_to_the_face": {"C–Ru": {"for_each_molecule": 3.0, "mean_Å": 2.32}, "O–Ru": {"for_each_molecule": 1.5, "mean_Å": 2.18}}, "share_of_the_face_hidden_from_above": 0.96, "widest_opening_from_above_Å": 0.7, "widest_opening_with_one_missing_Å": 2.8, "energy_of_adding_the_first_eV": {"r²SCAN+rVV10": -1.62, "rev-vdW-DF2": -1.35, "optB88-vdW": -1.27, "spread": "0.35 eV (22%)"}}, "SiO₂": {"no_layer": "No layer was built, since by r²SCAN+rVV10 the whole molecule leaves within a second even at 100 °C, and no reaction that was found would leave a lasting product within an hour at 1 kPa and up to 400 °C."}}, "precursor_on_a_full_layer": {"Ru(0001)": {"cell": "1.57 nm², with 172 atoms in the slab and its layer, 2×2 k-points and a cutoff of 540 eV", "whole_molecule": {"shortest_distances_Å": {"its H to an inhibitor's H": 2.17}, "height_of_its_Ru_above_the_undisturbed_layer's_highest_heavy_atom_Å": 2.7, "bader_charge_of_the_bound_molecule_e": 0.02, "binding_energy_eV": {"r²SCAN+rVV10": -0.91, "rev-vdW-DF2": -0.78, "optB88-vdW": -1.09, "spread": "0.31 eV (34%)"}, "vibrations": "estimated", "desorption": {"log10_prefactor_per_second_at_250_C": 19.1, "log10_rate_constant_per_second": {"r²SCAN+rVV10": [9.5, 11.4, 12.6], "rev-vdW-DF2": [11.1, 12.7, "at once"], "optB88-vdW": [7.5, 9.7, 11.2], "spread": [3.6, 3.0, null]}}}}}, "precursor_on_a_layer_with_one_molecule_missing": {"Ru(0001)": {"cell": "1.57 nm², with 160 atoms in the slab and its layer, 2×2 k-points and a cutoff of 540 eV", "whole_molecule": {"shortest_distances_Å": {"its H to an inhibitor's H": 2.11}, "height_of_its_Ru_above_the_undisturbed_layer's_highest_heavy_atom_Å": 1.8, "bader_charge_of_the_bound_molecule_e": 0.02, "binding_energy_eV": {"r²SCAN+rVV10": -0.97, "rev-vdW-DF2": -0.77, "optB88-vdW": -1.1, "spread": "0.33 eV (34%)"}, "vibrations": "estimated", "desorption": {"log10_prefactor_per_second_at_250_C": 19.1, "log10_rate_constant_per_second": {"r²SCAN+rVV10": [8.8, 10.8, 12.1], "rev-vdW-DF2": [11.2, 12.7, "at once"], "optB88-vdW": [7.3, 9.6, 11.1], "spread": [3.9, 3.1, null]}}}}}, "comparison": {"about": "These are calculated steps on ideal slabs, and no forecast of whether or where a film grows, even where the methods agree. A rule that we built on such steps called 22 of 50 published cases of selective deposition rightly (44%), where always saying “no selectivity” gets 25. What follows comes from the same states as the rates above. The precursor's uptake is how often an empty site gains it for at least a second. Where the bound molecule stays that long, every collision is assumed to count, less any that a calculated saddle before that state turns back. Otherwise it's the collisions times the chance of its likeliest reaction that leaves its central atom there. It has a range where a product can fall back or carry that atom off, or where the whole molecule, if it ignored its neighbours, would fill most sites but leaves within a second, as the further step that uses that state up takes a second or no time. Where r²SCAN+rVV10 has a by-product leave within that second, its calculated exit is the further step, and gives no range. By our own criterion the inhibitor stays where a lone molecule takes the layer's form within 100 s at 100 Pa, and then can't return to the gas within a second. A form that loses an H to a metal, or an acidic one to a bare metallic nitride's N or a metal's adsorbed O (whose hop to the metal is assumed), stays instead unless it's over 0.2 eV uphill in free energy, with that H adsorbed or gone as H₂ at 0.1 Pa, and always where we lack the H's energy. The layer is then taken to be complete, unless heat removes one of its molecules, or takes one over the top of a scission on a metal (other than a β hydrogen's), within a second, which may only thin it, and the precursor then has no rate. Nor has it where a form that wouldn't last crosses such a top, or loses one of two fragments other than H, sooner than it returns to the gas. Otherwise, where no form stays the surface is taken to be clean, though a few molecules may still break there, and where only another form does, whose layer wasn't calculated, the precursor has no rate. A layer is full by our own cut-off on what a further molecule gains, and a missing molecule's site is as it was before the inhibitor came. Further bonds, cross-links and reactions of a molecule's leftover ligands are left out, and only a few sorts of loss were searched. A form that has given off a by-product is assumed not to return, though on a hydroxylated oxide it might, by taking a neighbouring OH's proton.", "the_inhibitor's_fate": {"Ru(0001)": {"note": "These leave out its decomposition, which has no calculated rate.", "r²SCAN+rVV10": ["stays unless it decomposes", "stays unless it decomposes", "stays unless it decomposes"], "rev-vdW-DF2": ["stays unless it decomposes", "stays unless it decomposes", "stays unless it decomposes"], "optB88-vdW": ["stays unless it decomposes", "stays unless it decomposes", "stays unless it decomposes"]}, "SiO₂": {"r²SCAN+rVV10": ["reacts too slowly to stay", "reacts too slowly to stay", "reacts too slowly to stay"], "rev-vdW-DF2": ["reacts too slowly to stay", "reacts too slowly to stay", "reacts too slowly to stay"], "optB88-vdW": ["reacts too slowly to stay", "reacts too slowly to stay", "reacts too slowly to stay"], "HSE06-D3(BJ)": ["reacts too slowly to stay", "reacts too slowly to stay", "reacts too slowly to stay"], "ωB97M-V": ["reacts too slowly to stay", "reacts too slowly to stay", "reacts too slowly to stay"]}}, "log10_of_the_precursor's_uptake_on_Ru(0001)_over_that_on_SiO₂": {"without the inhibitor": {"r²SCAN+rVV10": ["0.0 to 4.4", "0.2 to 7.4", "0.9 to 8.5"], "rev-vdW-DF2": ["0.5 to 6.6", "1.4 to 9.2", "2.1 to 9.3"], "optB88-vdW": [0.9, "0.0 to 4.6", "0.0 to 5.8"], "spread": [5.7, 4.6, 3.5]}}, "at_250_C": {"the inhibitor": "By r²SCAN+rVV10, on Ru(0001) the inhibitor stays unless it decomposes, and on SiO₂ it reacts too slowly to stay. On Ru(0001) no rate is given for the layer's loss by heat or H₂. The film's own surface is like Ru(0001), so in this model further doses of the inhibitor would fare on the film as they do there.", "without the inhibitor": "By r²SCAN+rVV10, on Ru(0001) the precursor binds by 3.4 eV and stays, and is assumed to be taken up at every collision, which is an upper limit, as any barrier on its way in is left out. On Ru(0001) its bound state already has a bond far longer than in the gas, and so is partly reacted. On SiO₂ the precursor is taken up by reacting (O–H* + Ru(PhEt)(Et-chd) → O–Ru(PhEt)(Et-chd·H)*), at very roughly 10^-3 s⁻¹, or at very roughly 10^4 s⁻¹ if that product, which can fall back, is used up at once. On SiO₂ the top is approximate, so the rate is rough. On SiO₂ part of that reaction's way has no calculated top, so the rate may be too high. On SiO₂ that reaction may have an easier way than the one that is given, so the rate may be too low. Its calculated uptake is left undecided between the two by r²SCAN+rVV10 and optB88-vdW, but at least tenfold faster on Ru(0001) by rev-vdW-DF2."}}}